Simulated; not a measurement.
{"formula": "CsNa2SbBr6", "space_group": "R3", "property": "spin–orbit splittings at the band edges", "method": {"name": "r²SCAN with spin–orbit coupling", "program": "dft", "known_error": "In our tests on 11 semiconductors with no atom heavier than tellurium, r²SCAN's split-off energies were typically 5% under the measured ones (in Carrier and Wei, arXiv:cond-mat/0403409), while its gaps are usually too narrow, and its spin splittings have had only one test against measurement (Sakano et al., arXiv:1205.3005)."}, "notes": ["The bands, and so the gap, were made self-consistent with spin–orbit coupling, with no atom moved.", "Coordinates of k are in the reciprocal axes of the conventional cell.", "The remaining notes are on the crystal's structure and ground state.", "The gap of a halide in r²SCAN+rVV10 is typically 25 to 35% too narrow, by our tests.", "With spin–orbit coupling a gap in r²SCAN+rVV10 is usually too narrow, so it needn't be nearer the real one than the gap without."], "values": {"r²SCAN_gap_without_the_coupling_eV": 3.44, "r²SCAN_gap_with_the_coupling_eV": 3.12, "valence_top_at": "near k = (0.4, −0.27, 0.17)", "conduction_bottom_at": "near k = (0.29, −0.17, 0.33)", "valence_spin_splitting_meV": 78, "conduction_spin_splitting_meV": 130}, "structure": {"cell": {"a": 7.545, "c": 20.467}, "sites": [["Cs", "3a", 0, 0, 0], ["Na", "3a", 0, 0, 0.2107], ["Na", "3a", 0, 0, 0.7391], ["Sb", "3a", 0, 0, 0.5473], ["Br", "9b", 0.0025, 0.3305, 0.4735], ["Br", "9b", 0.1254, 0.7797, 0.3005]], "relaxed_in": "r²SCAN+rVV10", "starting_structure": "a calculated one from the Alexandria database"}, "ground_state": {"method": "r²SCAN+rVV10", "program": "dft", "energy_above_hull_meV_per_atom": 59, "magnetic_order": "none"}, "notes_on_the_results": {"notes": ["Without the coupling, neither edge is a threefold level that lies clear of the other bands, so no split-off energy is given.", "Spins at the valence edge: the band's two branches lie 78 meV apart. The edge is a valley away from the k-points at which time reversal makes them meet, so it has no linear coefficient. Of such points the band comes nearest to the edge at the zone-boundary point k = (0.5, 0, 0.5), 63 meV lower, near which its branches part by 2αk, with α of 0.23 eV Å roughly along [2 1 1], 0.17 roughly along [1 3 0], and 0.06 at right angles to both.", "Spins at the conduction edge: the band's two branches lie 125 meV apart. The edge is a valley away from the k-points at which time reversal makes them meet, so it has no linear coefficient. Of such points the band comes nearest to the edge at Γ, 28 meV higher, near which its branches part by 2αk, with α of 0.31 eV Å across [0 0 1] and next to nothing along it."]}, "run_times": {"this_property": ["r²SCAN single point, 2 runs (10 atoms): 8 s (3×3×3 k-mesh) and 15 s (5×5×5 k-mesh) on 4 vCPUs (Intel Xeon).", "r²SCAN single point with band energies, 3 runs (10 atoms, 3×3×3 k-mesh): from 28 s (bands at 45 k-points) to 31 s (bands at 48 k-points) on 4 vCPUs (Intel Xeon), summing to 89 s.", "r²SCAN+SOC single point with band energies (10 atoms, 3×3×3 k-mesh, with a search for the band edges over many further k-points): 12 s on 16 vCPUs (AMD EPYC).", "Together these used 11 vCPU-minutes."]}}